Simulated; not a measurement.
{"formula": "C12H4N2S2", "space_group": "P-1", "property": "refractive index and optical absorption", "method": {"name": "r²SCAN+rVV10 by independent particles, moved to HSE06's gap, without excitons, local fields, phonons or spin–orbit coupling", "program": "dft", "known_error": "In our tests on three crystals of molecules or rare-gas atoms the refractive index was 6 to 9% too high, partly because their relaxed cells are denser than the measured ones."}, "notes": ["The onsets rest on HSE06's gap, which is too narrow in such crystals, and leave out excitons, which lower a real edge and so take back much of that error, or reverse it. In our two tests, that gap lay 0.3 and 0.4 eV above the measured edge of absorption."], "caution": "Some of these results are doubtful; see the notes after them.", "values": {"refractive_index_at_long_wavelengths": 2.18, "electronic_permittivity": 4.76, "refractive_index_at_589_nm": 2.43, "refractive_index_at_589_nm_by_polarisation": {"at 31° from a": 1.64, "at 10° from c": 2.49, "at 30° from b": 2.98}, "birefringence_at_long_wavelengths": 0.866, "birefringence_at_589_nm": 1.337, "abbe_number": null, "onset_of_direct_absorption_at_1_per_μm_eV": 1.08, "onset_above_band_gap_eV": 0.09, "onset_of_direct_absorption_at_10_per_μm_eV": 2.66, "direct_absorption_at_589_nm_per_μm": 0.85, "efficiency_of_an_ideal_solar_cell_0.5_μm_thick_by_direct_absorption_percent": 19.3}, "structure": {"cell": {"a": 3.757, "b": 7.729, "c": 16.859, "alpha": 98.76, "beta": 94.82, "gamma": 95.57}, "sites": [["C", "2i", 0.0171, 0.3092, 0.1457], ["C", "2i", 0.044, 0.6246, 0.7741], ["C", "2i", 0.0743, 0.2772, 0.2855], ["C", "2i", 0.1878, 0.4687, 0.7544], ["C", "2i", 0.2029, 0.4167, 0.5932], ["C", "2i", 0.2419, 0.384, 0.6736], ["C", "2i", 0.2886, 0.2773, 0.5404], ["C", "2i", 0.2982, 0.3515, 0.8096], ["C", "2i", 0.3261, 0.3449, 0.8933], ["C", "2i", 0.3623, 0.2204, 0.6798], ["C", "2i", 0.4001, 0.2013, 0.7639], ["C", "2i", 0.4497, 0.1914, 0.9092], ["H", "2i", 0.1197, 0.5357, 0.5746], ["H", "2i", 0.2585, 0.4451, 0.9399], ["H", "2i", 0.285, 0.2619, 0.4755], ["H", "2i", 0.4995, 0.1502, 0.9671], ["N", "2i", 0.0758, 0.2539, 0.0809], ["N", "2i", 0.1806, 0.1968, 0.3333], ["S", "2i", 0.4156, 0.1079, 0.5884], ["S", "2i", 0.4702, 0.9437, 0.1769]], "relaxed_in": "r²SCAN+rVV10", "starting_structure": "a measured one from the Crystallography Open Database"}, "ground_state": {"method": "r²SCAN+rVV10", "program": "dft", "energy_above_hull_meV_per_atom": 380, "magnetic_order": "none"}, "notes_on_the_results": {"notes": ["Every transition is moved up by 0.54 eV, which makes the least direct gap 1.00 eV, as in HSE06. That is also its band gap.", "The transition across r²SCAN+rVV10's least direct gap, at Γ, is weak: its Kane energy 2|p|²/m is 0.02 eV, as a mean over polarisations. That is summed over the 2 transitions within about 0.03 eV of the lowest. The first transition at that point whose mean Kane energy is 1 eV or more lies 1.68 eV higher.", "Some polarisation reaches 1 per μm at 1.02 eV, and at 2.90 eV all of them do, a spread of 1.88 eV. The first polarisation lies at 28° from b and the last at 37° from a, 82° apart. In between, the strongest absorption falls back to 1.5 per μm, at 1.58 eV.", "Up to 8 eV, the mean ε₂, smoothed by 0.1 eV, has 5 peaks, of which the lowest in energy and the most prominent are 0.39 at 1.2 eV, 6.5 at 2.9 eV, 3.0 at 4.4 eV and 4.6 at 6.5 eV.", "Light of 589 nm lies above the direct gap, so the index there is the real part of a complex one, which we haven't tested and which can change fast with the wavelength. The mean index rises by 0.5286 from 656 to 486 nm, for an Abbe number of 2.7, which doesn't count, since the crystal absorbs at or near those wavelengths.", "Sunlight (AM1.5G) offers 48.5 mA/cm² above the band gap of 1.00 eV, of which a film 500 nm thick on a mirror, with no reflection at its front, absorbs 30.3. With only the radiative loss of a perfect absorber with that gap, a film's efficiency would be 19.3%. That is as uncertain as the absorption near the edge.", "The shift exceeds the gap that it corrects, so the strength of the absorption near the edge is uncertain. Local fields, which are strong in a molecule or a molecular ion, would lower the index most along its bonds, and can halve the birefringence.", "The remaining notes are on the crystal's structure and ground state.", "In r²SCAN+rVV10, a gap as narrow as this crystal's is often half the real one, or less."]}, "run_times": {"this_property": ["HSE06 single point with band energies (40 atoms, 36 k-points, bands at 4 k-points): 60 s on 32 vCPUs (AMD EPYC).", "r²SCAN+rVV10 single point with independent-particle optics (40 atoms, 80 k-points, 40-point k-mesh for the optics, 182 bands, k·p interpolation between the k-points): 38 s on 16 vCPUs (AMD EPYC).", "r²SCAN+rVV10 single point with independent-particle optics (40 atoms, 80 k-points, 1 k-point for the optics, 45 empty bands): 32 s on 16 vCPUs (AMD EPYC).", "Together these used 51 vCPU-minutes."]}}